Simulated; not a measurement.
{"formula": "Nb2CS", "space_group": "P6_3/mmc", "property": "optical response and colour of a metal", "method": {"name": "r²SCAN", "program": "dft", "known_error": "In our tests on 21 metals, its reflectance near 633 nm missed the measured one by 4 percentage points in the median, but by 19 to 28 in copper, TiN and AuAl₂, and in an earlier test by 38 in VN."}, "notes": ["The spectrum is that of independent particles, without local fields or spin–orbit coupling. The free electrons' damping isn't calculated, but taken as 0.1 eV. The transitions between bands are smeared by 0.1 eV, and their lifetimes, which would smooth peaks and dips, are left out.", "A reflectance is a flat surface's at normal incidence, and the colour is that of its mirror reflection in daylight. They and ε are means over polarisations. The film is free-standing and has that mean ε, and the sunlight is AM1.5G. The sphere is far smaller than the wavelength, and a value for a range is a mean over photon energy.", "The lowest plasmon is taken as the first energy at which ε₁ rises through zero with an ε₂ under 2, or under 5 if that zero is sharp. The strongest peak of energy loss can lie far higher. Over 8 eV ε₁ often grazes zero, so the plasmon can be many eV wide, and another zero could have counted. Its energy hasn't been tested against measurement."], "values": {"unscreened_plasma_energy_of_free_electrons_eV": 4.95, "least_unscreened_plasma_energy_over_polarisations_eV": 2.87, "polarisation_of_plasmon_and_onset": "across c", "lowest_plasmon_eV": 22.66, "interband_onset_eV": null, "reflectance_percent": {"450 nm": 38, "550 nm": 63, "633 nm": 68, "650 nm": 69}, "permittivity_at_633_nm": {"ε1": -12, "ε2": 16}, "interband_ε2": {"0.5 eV": 52, "0.75 eV": 48, "1 eV": 49, "1.25 eV": 52, "1.5 eV": 33, "2 eV": 15, "3 eV": 9.7, "5 eV": 11}, "plasmonic_quality_−ε1/ε2_at_633_nm": 0.78, "colour_CIELAB": {"L*": 82, "a*": 1, "b*": 23, "C*": 23}, "sunlight_absorbed_by_an_opaque_piece_percent": 35, "daylight_through_a_10_nm_film_percent": 37, "width_of_hyperbolic_range_eV": 0.0, "absorption_of_a_small_sphere_in_water_um2_per_um3": {"400 to 700 nm": 23, "700 to 1350 nm": 3.4}, "mean_interband_ε2_from_800_to_2500_nm": 47}, "structure": {"cell": {"a": 3.327, "c": 11.53}, "sites": [["Nb", "4f", "1/3", "2/3", 0.594], ["C", "2a", 0, 0, 0], ["S", "2c", "1/3", "2/3", 0.25]], "relaxed_in": "r²SCAN", "starting_structure": "a calculated one from the Materials Project"}, "ground_state": {"method": "r²SCAN", "program": "dft", "energy_above_hull_meV_per_atom": 17, "magnetic_order": "none"}, "notes_on_the_results": {"notes": ["The free electrons' plasma energy is 4.95 eV (5.7 across c and 2.9 along c). The plasmon is given for light polarised across c, where the crystal conducts best. That polarisation's ε₁ first rises through zero at 2.80 eV, but with an ε₂ of 7.2 that is too damped to count as a plasmon. The lowest zero that is sharp, or has little loss, is the plasmon at 22.66 eV.", "Up to 8 eV, the mean ε₂ of the transitions between bands has local peaks of 10 at 3.1 eV and 13 at 6.6 eV. For light polarised across c, the ε₂ of the transitions between bands is already over 1 at 0.3 eV, the lowest energy that is looked at, so no onset is given. A clear window, in which it stays under 1 just above the plasmon, is looked for only where the plasmon lies under 5 eV.", "At 633 nm, depending on the polarisation, it reflects 65% across c and 74% along c, a contrast of 8 points by the unrounded values.", "Between 0.5 and 5 eV, a small sphere of it in water absorbs with its most prominent peak at 2.49 eV, where its cross-section for each volume is 35 μm² per μm³ and ε is −3.2 + 6.5i for the polarisation that absorbs most. The sphere's plasmon needs ε₁ near −3.5 and a small ε₂.", "From 4.40 eV to 5.98 eV, ε₁ is negative for one polarisation and positive for another, and that is the widest of several such stretches. But to count as hyperbolic it has to be larger in size than ε₂ in both, and no such range is 0.05 eV wide. Within that stretch it comes nearest at 5.64 eV, where ε is 3.7 + 13i across c and −1.6 + 8.5i along c."]}, "run_times": {"this_property": ["r²SCAN single point with independent-particle optics (8 atoms, 676 k-points, 55 empty bands): 22 min on 4 vCPUs (Intel Xeon)."]}}